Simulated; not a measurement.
{"step": "N(CH3)3* → CH3N(CH2)CH3* + H*", "face": "θ-CuAl₂(101)", "about": "Part of a network of reactions for the thermal atomic layer deposition of CuAl2 on itself. The slab was cut from the crystal at rev-vdW-DF2's lattice (a = 6.044, c = 4.870 Å), and is 6.3 Å thick, with its lowest 42% of atoms held and Al and Cu outermost. In rev-vdW-DF2 its surface energy is 20% above that of the lowest face that was tried, (001), at chemical potentials midway between those of the film's equilibria with its two neighbouring solids. In rev-vdW-DF2's tests of this slab with Cl, CO and an adatom, a finer k-mesh than the energies' moved an energy of adsorption by up to 0.03 eV (2.5%), a wider cell (where the site was the same) by 0.01 eV (1.1%), and more held layers by 0.11 eV (10.4%), where the percentages are of those energies' mean size. By rev-vdW-DF2's static energies this ending would take up more Al even at the film's Al-poor limit, so a lone fragment here binds to a face that would probably be partly covered. The film is taken to be this form of the crystal, though it may grow in another, or be amorphous.", "method": "Plane-wave PAW DFT in our DFT code. rev-vdW-DF2 made the structures and vibrations, from starts that learned potentials proposed, and r²SCAN+rVV10, optB88-vdW and RPBE are single points on those structures. optB88-vdW is close kin to rev-vdW-DF2, so their agreement shows little, and RPBE has no dispersion, so it binds large fragments too weakly. A star marks what is adsorbed. Each fragment is alone in its cell on a clean face, where a film that grows is crowded and rough. Energies are electronic, with no zero-point energy unless they say so. The slab is Al48Cu24, with its lowest 30 atoms held, in a cell of 1.41 nm² by 25 Å, with a dipole correction. Its k-mesh is 2×2 shifted for structures and 3×3 shifted for energies, which are extrapolated from a Gaussian smearing of 0.2 eV. Each energy had a search for lower electronic states. rev-vdW-DF2's also tested for a magnet, and the other methods have spin only where it found one. Wavenumbers are with the slab held still, so by the reduced mass the stretch of a bond to one of its atoms is too low, by up to about half where that atom is much the lighter. Reactants and products are each at their lowest found, and apart, from runs that aren't among those timed here. Free molecules and solids were relaxed in rev-vdW-DF2 too, in cells and meshes of their own, and each method has one cutoff for them and the slab. Atoms count as bonded within 1.22 times the sum of their covalent radii plus 0.1 Å, and hollows of different stacking aren't told apart.", "search": "The learned potential PET-MAD began 18 scans and 40 guesses with the bonds half made, and refined the lowest, which it also tried at 24 other places. Another learned potential climbed from 32 copies of the lowest tops. DFT tried 3 of the lowest paths, and a lower one may exist. Moves between sites and conformers are taken to be faster than the step. One calculator jumped between all these structures, which is the likely cause of any warning on its trajectory's energy.", "known_errors": ["Against 15 barriers of small molecules on Ru, Rh, Ir and NiAl, derived from measurements (three are those of functionals that match molecular beams, one of them RPBE), the mean absolute error was 0.41 eV (46% of the mean size) in rev-vdW-DF2, 0.50 (55%) in r²SCAN+rVV10, 0.35 (39%) in optB88-vdW and 0.16 (18%) in RPBE. On average rev-vdW-DF2 put the 7 from the gas 0.56 eV (77%) too low, the 5 splittings on the surface 0.29 eV (31%) too low and the 3 recombinations 0.28 eV (22%) too high. In rev-vdW-DF2, 29 differences between them of over 0.2 eV (0.87 on average) were 58% off, and 86% had the right sign. So rev-vdW-DF2 missed our pass mark (0.2 eV and 25%, with differences under 50% off and 85% right in sign). RPBE met it. Trends between faces are barely tested. No measured case had a halogen, a precursor or a large ligand, or was on Mo or a silicide.", "A random 162 steps were searched again on PET-MAD alone, about three times as hard and from another seed. In rev-vdW-DF2 its top was over 0.1 eV lower (about 14% of a typical barrier) in 24, and that much higher in 11. Only 10 of the lower ones were converged saddles that lead to the products, and those were at most 0.5 eV lower.", "As a test of the program alone, VASP made r²SCAN+rVV10 single points on the same structures for 1099 steps of smaller fragments without spin. Its barriers differed from our DFT code's by a mean 0.004 eV (0.6% of their mean size), and by at most 0.03."], "outcome": "The top is a saddle that was converged on DFT's forces, with a negative curvature along its mode. DFT relaxations from its two sides gave the structures before and after it. Those could stop at 0.05 eV/Å, so either may be a shelf and no true minimum.", "top_above_the_reactants_eV": {"rev-vdW-DF2": 1.56, "r²SCAN+rVV10": 1.48, "optB88-vdW": 1.65, "RPBE": 1.73, "range": "0.25 eV, 16% of their mean size (0.17 eV without RPBE)"}, "top_above_the_free_molecule_eV": {"rev-vdW-DF2": 0.52, "r²SCAN+rVV10": 0.23, "optB88-vdW": 0.55, "RPBE": 1.5, "range": "1.27 eV, 181% of their mean size (0.32 eV without RPBE)", "signs": "agree"}, "reaction_energy_eV": {"rev-vdW-DF2": 0.36, "r²SCAN+rVV10": 0.23, "optB88-vdW": 0.37, "RPBE": 0.53, "range": "0.30 eV, 81% of their mean size (0.14 eV without RPBE)", "signs": "agree"}, "rates": {"about": "By transition-state theory, at kT/h over the highest in free energy of the top and the two sides, with no tunnelling, diffusion or count of equivalent paths. Where two fragments meet, a constant is per site, and is to be multiplied by both coverages. The adsorbate's atoms vibrate harmonically on a rigid slab, with imaginary modes and those under 50 cm⁻¹ raised to that, which understates the entropy of what is loosely bound.", "°C": [200, 300, 400], "forward": {"rev-vdW-DF2_zero_point_change_to_the_top_eV": -0.18, "rev-vdW-DF2_prefactor_over_the_top_at_300_°C_per_s": "2.1e+12", "log10_rate_constant_per_s": {"rev-vdW-DF2": [-2.4, 0.2, 2.1], "r²SCAN+rVV10": [-1.5, 0.9, 2.7], "optB88-vdW": [-3.4, -0.6, 1.4], "RPBE": [-4.2, -1.2, 0.8], "range": [2.7, 2.1, 1.9], "range_without_RPBE": [1.9, 1.5, 1.3]}}, "backward": {"rev-vdW-DF2_zero_point_change_to_the_top_eV": -0.03, "rev-vdW-DF2_prefactor_over_the_top_at_300_°C_per_s": "1.5e+13", "log10_rate_constant_per_s": {"rev-vdW-DF2": [0.7, 2.9, 4.5], "r²SCAN+rVV10": [0.1, 2.5, 4.1], "optB88-vdW": [-0.2, 2.2, 3.9], "RPBE": [0.7, 2.9, 4.5], "range": [0.9, 0.7, 0.6], "range_without_RPBE": [0.9, 0.7, 0.6]}}, "from_the_gas": {"about": "Of an ideal gas that is trapped at every collision, and then either leaves or takes this step, on 15 sites a nm².", "collisions_per_site_and_s_at_10_Pa": [11000.0, 9500.0, 8800.0], "log10_chance_per_collision": {"rev-vdW-DF2": [-8.8, -7.9, -7.2], "r²SCAN+rVV10": [-5.8, -5.4, -5.1], "optB88-vdW": [-9.2, -8.2, -7.5], "RPBE": [-19.3, -16.5, -14.6], "range": [13.5, 11.1, 9.5], "range_without_RPBE": [3.4, 2.8, 2.4]}}}, "in_rev-vdW-DF2": {"apart": {"N(CH3)3*": "N to 1 Al", "CH3N(CH2)CH3*": "C to 1 Al; N to 1 Cu", "H*": "H to 1 Al and 1 Cu"}, "along_the_path": {"before": {"eV_against_the_top_on_the_structures_mesh": -1.55, "parting_C1–H4_Å": 1.1, "bonded": "N to 1 Al"}, "top": {"eV_against_the_top_on_the_structures_mesh": 0.0, "parting_C1–H4_Å": 1.67, "bonded": "C to 1 Cu; H to 1 Cu; N to 1 Al"}, "after": {"eV_against_the_top_on_the_structures_mesh": -0.72, "parting_C1–H4_Å": 2.83, "bonded": "C to 1 Al and 1 Cu; H to 1 Al and 1 Cu; N to 1 Al"}}, "at_the_top": {"bonds_to_the_slab_Å": {"C1–Cu(s)": [2.19], "H4–Cu(s)": [1.55], "N5–Al(s)": [2.05]}, "own_bonds_Å": {"C1–N5": 1.49, "N5–C6": 1.49, "N5–C10": 1.48}, "bader_charge_e": -0.5, "bader_charges_e": {"C1": 0.07, "N5": -1.15, "C6": 0.28, "C10": 0.28}, "work_function_eV": {"clean": 4.6, "with_it": 3.77}, "d_band_centre_of_the_bonded_atoms_when_clean_eV": -3.3, "largest_move_of_a_slab_atom_Å": 0.2, "wavenumbers_cm-1": "1119i 63 90 124 188 202 250 258 314 403 425 457 559 700 795 940 984 1066 1071 1120 1174 1209 1239 1380 1394 1412 1420 1433 1441 1446 1699 2914 2916 2926 2992 3002 3006 3022 3030", "structure_Å": "C1 0.00 0.00 1.77; H2 0.50 -0.33 2.70; H3 -0.94 -0.55 1.67; H4 1.32 -0.76 1.09; N5 -0.29 1.46 1.86; C6 -1.42 1.72 2.78; H7 -2.31 1.18 2.44; H8 -1.65 2.80 2.79; H9 -1.16 1.39 3.80; C10 0.90 2.20 2.33; H11 1.15 1.88 3.36; H12 1.76 2.00 1.67; H13 0.70 3.28 2.32; Cu(s) 0.68 -0.37 -0.27; Al(s) -0.71 1.94 -0.09"}}, "notes": ["No barrier was sought between the gas and its adsorbed state."], "run_times": ["a search for a fragment's poses with the learned potential PET-MAD (85 atoms): 391 s on 16 vCPUs (AMD EPYC).", "a search for a step's saddles with the learned potential PET-MAD (85 atoms): 596 s on 16 vCPUs (AMD EPYC).", "rev-vdW-DF2 search for a saddle and its ends in our DFT code, with the learned potential PET-MAD choosing the steps (85 atoms): 1,958 s on 16 vCPUs (Intel Xeon).", "rev-vdW-DF2 relaxation of a slab in our DFT code (72 atoms): 53 s on 16 vCPUs (Intel Xeon).", "rev-vdW-DF2 single point on a slab in our DFT code, with a search for lower electronic states, 3 runs (72 to 85 atoms): 18 to 529 s each on 16 vCPUs (AMD EPYC, Intel Xeon).", "r²SCAN+rVV10 single point on a slab in our DFT code, with a search for lower electronic states, 2 runs (72 to 85 atoms): 240 to 322 s each on 16 vCPUs (Intel Xeon).", "optB88-vdW single point on a slab in our DFT code, with a search for lower electronic states, 2 runs (72 to 85 atoms): 32 to 85 s each on 16 vCPUs (Intel Xeon).", "RPBE single point on a slab in our DFT code, with a search for lower electronic states, 2 runs (72 to 85 atoms): 27 to 33 s each on 16 vCPUs (AMD EPYC, Intel Xeon).", "searches for saddles and their ends with a learned potential, and not DFT (85 atoms): 22 s on one shared H100.", "rev-vdW-DF2 force constants of an adsorbate by finite differences in our DFT code, 3 runs (85 atoms): 371 to 1,209 s each on 16 vCPUs (AMD EPYC, Intel Xeon)."]}